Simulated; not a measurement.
{"formula": "Ag7Te2Se2", "space_group": "Cm", "property": "plasma frequency and Fermi velocity", "method": {"name": "r²SCAN", "program": "The DFT code and BoltzTraP2 26.3.1", "known_error": "In our tests on 28 metals, its plasma frequencies missed the measured ones by 13% in the median and were mostly too high, most of all in the magnets Fe and FeSn, at 1.7 and 2.6 times the measured."}, "notes": ["BoltzTraP2 interpolated the bands from 226 irreducible k-points. The sums over the Fermi surface are at 300 K, without spin–orbit coupling. The plasma frequency is Drude's, unscreened. All electrons are taken to have one mean free path λ, which isn't calculated. Correlations that make electrons heavier are left out."], "structure": {"cell": {"a": 9.354, "b": 8.956, "c": 6.345, "beta": 93.26}, "sites": [["Ag", "2a", 0, 0, 0], ["Ag", "2a", 0.1104, 0, 0.5808], ["Ag", "2a", 0.4443, 0, 0.6213], ["Ag", "4b", 0.3156, 0.2617, 0.1086], ["Ag", "4b", 0.3442, 0.3216, 0.6298], ["Te", "4b", 0.0593, 0.2677, 0.3753], ["Se", "2a", 0.2727, 0, 0.9344], ["Se", "2a", 0.719, 0, 0.8921]], "relaxed_in": "r²SCAN", "starting_structure": "a calculated one from the Alexandria database"}, "values": {"plasma_frequency_eV": 2.24, "rms_fermi_velocity_1e5_m_per_s": 3.31, "resistivity_times_mean_free_path_1e-16_ohm_m2": 34.5, "lowest_plasma_frequency_eV": 1.14, "highest_plasma_frequency_eV": 2.79, "resistivity_times_mean_free_path_along_best_axis_1e-16_ohm_m2": 22.4, "resistivity_times_mean_free_path_along_worst_axis_1e-16_ohm_m2": 108}, "ground_state": {"method": "r²SCAN", "program": "dft", "energy_above_hull_meV_per_atom": 38, "magnetic_order": "none"}, "notes_on_the_results": {"notes": ["The plasma frequency is 2.79 eV along b, 2.44 at 27° from the normal to the ab plane and 1.14 at 6° from [10−1], with a root mean square of 2.24. On their own k-mesh, these sums have 0.42 states per eV and atom at the Fermi level.", "The resistivity times λ is 22.4 × 10⁻¹⁶ Ω m² along b, 30.1 at 27° from the normal to the ab plane and 108 at 6° from [10−1], with a harmonic mean of 34.5."]}, "run_times": {"this_property": ["r²SCAN single point with band energies, 3 runs (11 atoms, 180 k-points): from 21 s (bands at 89 k-points) to 38 s (bands at 320 k-points) on 16 vCPUs (AMD EPYC), summing to 90 s.", "BoltzTraP2, band interpolation and Boltzmann transport, 2 runs (11 atoms, 4 bands): 2 s (89 irreducible k-points) and 2 s (226 irreducible k-points) on 4 vCPUs (AMD EPYC).", "Together these used 24 vCPU-minutes."]}}